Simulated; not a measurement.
{"formula": "Ca2LaNbO6", "space_group": "R3", "property": "relaxed structure and formation energy", "method": {"name": "r²SCAN", "program": "dft", "known_error": "On oxides and halides in our tests, it missed measured formation enthalpies by 0.07 eV per atom and volumes by 1% on average. Its competing phases and elements may have used one too. Put on one zero, their energies agreed within 0.13 meV per atom in nine of ten, but about one magnetic run in fifty ended in another state."}, "notes": ["A learned potential took the relaxation's first steps, and DFT finished it. No distortion of lower symmetry was looked for, except any that an order of spins or orbitals brings, so the crystal may be unstable against one.", "The hull is built from a list of measured and predicted phases of these elements, in the same method. Most of those were relaxed by a learned potential and then loosely by DFT, which in a few left the potential's cell as it was.", "In our tests the cohesive energies of 22 transition metals missed by 0.4 eV per atom on average, and a compound carries its elements' errors in proportion.", "A label such as Ca1 counts that element's sites, in the structure's order.", "In a wide-gap oxide of Ti, V, Nb, Ta, Mo or W, the gap in r²SCAN is typically 0 to 15% below the measured edge of absorption, by our tests."], "structure": {"cell": {"a": 5.771, "c": 14.967}, "sites": [["Ca", "3a", 0, 0, 0], ["Ca", "3a", 0, 0, 0.4956], ["La", "3a", 0, 0, 0.2241], ["Nb", "3a", 0, 0, 0.71], ["O", "9b", 0.0163, 0.3926, 0.4383], ["O", "9b", 0.066, 0.6712, 0.2839]], "relaxed_in": "r²SCAN", "before_relaxation": {"source": "a calculated one from the Alexandria database", "space_group": "R3", "cell": {"a": 5.816, "c": 15.148}, "sites": [["Ca", "3a", 0, 0, 0], ["Ca", "3a", 0, 0, 0.497], ["La", "3a", 0, 0, 0.2239], ["Nb", "3a", 0, 0, 0.7109], ["O", "9b", 0.0143, 0.3919, 0.4391], ["O", "9b", 0.0655, 0.6743, 0.2839]]}}, "values": {"formation_energy_eV_per_atom": -3.307, "energy_above_hull_meV_per_atom": 60, "cohesive_energy_eV_per_atom": 6.46, "band_gap_eV": 4.24, "gap_is_direct": false, "least_direct_gap_eV": 4.3, "density_g_per_cm3": 4.71, "volume_Å3_per_atom": 14.39, "magnetic_order": "none", "dimensions_of_bonding": 3, "is_polar": true, "nearest_neighbours_Å": {"Nb–O": 1.95, "Ca–O": 2.27, "La–O": 2.3}, "neighbours": {"Ca1": "6 O (3 at 2.27 and 3 at 2.44 Å)", "Ca2": "6 O (3 at 2.38 and 3 at 2.39 Å) [CaO₆ octahedron, angles 68 to 108°]", "La": "6 O (3 at 2.30 and 3 at 2.58 Å) [LaO₆ octahedron, uneven bonds, angles 78 to 106°]", "Nb": "6 O (3 at 1.95 and 3 at 2.09 Å) [NbO₆ octahedron, angles 80 to 100°]", "O1": "1 Nb at 1.95 Å, 2 Ca at 2.38 and 2.44 Å and 1 La at 2.58 Å", "O2": "1 Nb at 2.09 Å, 2 Ca at 2.27 and 2.39 Å and 1 La at 2.30 Å"}, "shortest_distances_of_other_pairs_Å": {"Ca–Nb": 3.21, "Ca–La": 3.35}, "lowest_mixture_of_other_formulas": [{"formula": "Ca4Nb2O9", "space_group": "P2_1/c", "share_of_atoms": 0.5, "formation_energy_eV_per_atom": -3.243, "structure_is_from": "the Materials Project"}, {"formula": "La3NbO7", "space_group": "Pnma", "share_of_atoms": 0.367, "formation_energy_eV_per_atom": -3.578, "structure_is_from": "the Materials Project"}, {"formula": "CaO", "space_group": "Fm-3m", "share_of_atoms": 0.133, "formation_energy_eV_per_atom": -3.219, "structure_is_from": "the Materials Project"}], "energy_above_that_mixture_meV_per_atom": 56}, "notes_on_the_results": {"notes": ["Through its 6 O, Ca1 shares a face with 1 La, edges with 3 Nb, and corners with 6 Ca (Ca–O–Ca 118 to 128°) and 3 La. Through its 6 O, Ca2 shares a face with 1 Nb, edges with 3 La, and corners with 6 Ca (Ca–O–Ca 118 to 128°) and 3 Nb. Through its 6 O, La shares a face with 1 Ca, edges with 3 Ca, and corners with 3 Ca and 6 Nb. Through its 6 O, Nb shares a face with 1 Ca, edges with 3 Ca, and corners with 3 Ca and 6 La.", "The formation energy is relative to fcc Ca, double hcp La, bcc Nb and O₂ molecules.", "The crystal lies 60 meV per atom above another structure of this formula, one built by analogy with a form of Ca₂NdNbO₆, in space group Pc. That structure has a formation energy of −3.367 eV per atom and 13.6 Å³ per atom, and is listed with 20 atoms in its primitive cell. On its own mesh of k-points, that structure's gap is 4.0 eV in r²SCAN.", "No moments survive from a start with parallel spins.", "The band gap is indirect, from a point near k = (0.48, −0.43, 0.48) to a point near k = (0.56, −0.23, 0.78). The least direct gap lies at a point near k = (0.34, −0.02, 0.12). Here k is in the reciprocal axes of the conventional cell."]}, "run_times": {"relaxation_and_ground_state": ["The learned potential PET-MAD, first guess at the structure, which DFT may not use (10 atoms): 17 s on 4 vCPUs (AMD EPYC).", "r²SCAN single point, 2 runs (10 atoms): 12 s (4×4×4 k-mesh, spin-polarised) and 15 s (320 k-points) on 4 vCPUs (AMD EPYC).", "r²SCAN relaxation (10 atoms, 4×4×4 k-mesh, 5 steps): 14 s on 4 vCPUs (AMD EPYC).", "r²SCAN single point with band energies, 3 runs (10 atoms, 4×4×4 k-mesh): from 14 s (bands at 45 k-points) to 19 s (bands at 61 k-points) on 4 vCPUs (AMD EPYC), summing to 48 s.", "Together these used 7.1 vCPU-minutes."]}}